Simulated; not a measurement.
{"material": "amorphous SiO₂/largely crystalline HfO₂ with an oxide layer of 50% Cs and 50% Nb", "family": "dipole layers between amorphous silica and largely crystalline hafnia", "design": {"dopant": "Cs", "codopant": "Nb", "share": 50}, "added_cations_1e14_per_cm2": {"Cs": 3.63, "Nb": 3.63}, "method": "Learned potentials made this structure. NEP89 quenched the two films, and PET-MAD relaxed them, and then, with every mass set to 25 u, melted the middle of the stack at 5000 K, held it at 3200 K for 4.5 ps, cooled it to 1400 K in 9 ps and then to 100 K, and relaxed it. r²SCAN at 500 eV (PAW, Γ point, dipole correction) then relaxed it for up to 12 steps, towards 0.12 eV/Å. Atoms tagged 0 stayed where the potentials put them, and those tagged 2 moved as one body. The undoped stacks' and crystalline oxides' values were calculated beforehand in the DFT code, with the same PAW files. A threshold shift is the vacuum step of a blank, which is the same stack with a layer of HfO₂, less this stack's.", "check_against_measurements": "This method missed its check: for six elements, differences between mean shifts were 0.32 V off, where 0.25 was allowed and predicting no change gives 0.44. That supports a large change's direction, and not its size. The other quantities are unchecked. No measured shift was compared for Cs. No measured shift was compared for Nb.", "limits": "There is no silicon channel, gate metal or fixed charge, and the layer was put at the interface by hand. The potentials have no explicit long-range electrostatics. PET-MAD's energies favour large dipoles more than r²SCAN's do, so it probably exaggerates differences between layers. The slab's free faces can set its gap. The melt's height is fixed by an assumed volume for each oxide, which the added thickness mostly repeats.", "note": "This is one small glass. Its step scatters from glass to glass by 0.6 to 1.2 V, depending on the layer, so only the mean of many is a prediction. A state's shares are as the DFT code divides it among the atoms, and another division would give other shares.", "zero_of_the_shifts": "The blank only adds HfO₂ to HfO₂, which should shift nothing, yet its vacuum step lies 0.26 ± 0.05 V from that of the stack with no layer, for an unknown cause. So the zero of these shifts is unsure by about that much, and those from the blank were mostly more negative than the measured ones.", "threshold_shift_of_all_cells_V": {"mean": -1.12, "standard_error": 0.103, "cells": 126, "mean_from_the_stack_with_no_layer": -0.86}, "r2SCAN": {"vacuum_step_hafnia_less_silica_eV": 0.857, "slab_gap_eV": 2.715, "highest_filled_state_shares": {"Si": 0.0, "O": 0.94, "Hf": 0.05, "Cs": 0.0, "Nb": 0.0}, "lowest_empty_state_shares": {"Si": 0.01, "O": 0.32, "Hf": 0.1, "Cs": 0.0, "Nb": 0.57}, "threshold_shift_V": -2.878, "largest_force_left_eV_per_angstrom": 0.113, "dopants": {"Cs": {"effective_coordination_number": 6.62, "oxygen_bond_angstrom": 3.104, "share_of_its_oxygens_on_Si": 0.46, "share_of_its_oxygens_on_Hf": 0.46}, "Nb": {"effective_coordination_number": 4.3, "oxygen_bond_angstrom": 1.908, "share_of_its_oxygens_on_Si": 0.06, "share_of_its_oxygens_on_Hf": 0.67}}, "Si_O_Si_bridges": 47, "oxygens_on_one_Si": 3, "O_O_bonds": 0}, "structure_from_the_learned_potentials": {"cell_angstrom": [10.5, 10.5, 30.0], "elements": "Si O Si O Si O Si Si O O O Si O Si O O O Si O O O O Si O Si O O O O Si O O O O O O Si Si Si Si Si O O O O O Si O O O O O O O O O Si O O O Si Si O O O Si O Si O O Si Si O O Hf Hf O O Hf O Hf O O O O Hf Hf O Hf O Hf O O Hf O O O O O Hf O Hf O O O O Hf O O O O Hf O O Hf O O Hf Hf O O Hf O Hf Hf O Hf O O O Hf O O O Hf O O O O O O Hf Hf O Cs O Nb O O O Nb O O Cs Cs O O O Nb Nb Cs O O O", "tags": "01010000111111011111110110011001001011101000011110000010000101001101001012122112212112211222111221112121111122121111221112221212122122122212122211111111111111111111", "positions_angstrom": [[3.743, 9.258, 7.266], [4.737, 3.748, 11.014], [0.996, 9.025, 6.424], [3.445, 1.528, 10.579], [5.669, 6.847, 7.432], [3.729, 0.395, 7.479], [1.188, 6.043, 6.105], [9.689, 3.949, 5.874], [9.012, 9.207, 12.647], [8.016, 3.8, 15.872], [8.487, 4.045, 12.535], [8.726, 1.271, 9.322], [1.472, 7.687, 10.323], [1.461, 4.072, 10.735], [6.398, 7.084, 8.857], [7.859, 6.691, 12.995], [4.244, 2.7, 13.456], [7.393, 5.26, 12.37], [0.13, 4.514, 9.928], [9.12, 0.086, 10.397], [6.005, 4.732, 13.027], [1.764, 5.376, 11.73], [3.985, 4.706, 6.226], [8.892, 1.395, 12.681], [2.039, 0.987, 11.334], [5.349, 4.508, 5.3], [6.988, 3.467, 7.134], [8.579, 2.554, 10.329], [2.97, 0.424, 12.71], [10.188, 5.199, 8.539], [9.614, 4.097, 7.501], [0.654, 0.233, 12.285], [8.946, 6.193, 8.824], [3.477, 3.138, 6.465], [2.619, 3.873, 9.617], [4.702, 2.614, 8.546], [5.34, 3.352, 12.45], [8.814, 7.697, 12.109], [3.902, 2.915, 9.908], [4.295, 1.884, 7.162], [8.132, 2.587, 11.892], [2.595, 9.152, 6.117], [4.532, 5.652, 7.477], [8.241, 4.316, 5.168], [0.747, 9.041, 8.035], [1.315, 2.576, 11.464], [1.282, 6.974, 11.776], [8.091, 7.864, 10.662], [10.18, 6.873, 12.026], [8.18, 1.117, 6.13], [0.695, 7.567, 5.758], [9.844, 1.242, 8.139], [0.072, 10.287, 5.936], [0.232, 5.026, 5.287], [1.751, 10.33, 10.159], [2.716, 5.594, 5.701], [6.854, 4.629, 5.983], [5.634, 1.477, 6.35], [7.288, 1.22, 8.541], [6.55, 2.303, 12.134], [9.772, 1.103, 6.488], [9.562, 0.095, 11.977], [5.046, 8.304, 6.929], [3.22, 8.6, 8.659], [7.222, 5.446, 10.759], [7.675, 6.604, 9.711], [6.85, 6.189, 6.492], [1.756, 8.944, 9.324], [0.929, 5.877, 7.716], [10.278, 2.436, 5.69], [3.857, 1.194, 13.974], [7.044, 1.832, 7.045], [6.633, 6.636, 19.191], [3.038, 3.075, 22.819], [1.7, 9.665, 14.074], [1.789, 6.567, 24.405], [5.892, 4.822, 24.829], [9.539, 2.802, 19.243], [7.902, 10.106, 20.638], [0.643, 4.818, 24.832], [1.79, 3.069, 24.405], [6.946, 1.524, 20.427], [8.287, 3.069, 22.82], [4.27, 1.27, 21.08], [3.774, 10.185, 18.909], [9.701, 8.317, 23.301], [7.039, 3.07, 24.406], [4.165, 8.545, 21.045], [2.933, 10.44, 17.025], [0.645, 8.318, 24.826], [4.452, 8.321, 23.301], [5.566, 10.071, 23.016], [4.256, 6.419, 18.953], [8.095, 3.176, 20.699], [10.157, 4.59, 17.543], [0.645, 1.32, 24.828], [8.286, 6.573, 22.819], [2.607, 8.998, 15.671], [9.42, 1.183, 21.193], [10.484, 8.148, 19.321], [3.086, 4.823, 24.778], [5.49, 1.186, 18.862], [0.315, 6.566, 23.016], [1.76, 1.453, 20.708], [6.446, 9.924, 19.143], [6.846, 8.352, 20.971], [2.941, 10.148, 20.769], [4.513, 3.075, 19.091], [0.317, 3.07, 23.015], [3.036, 10.069, 22.818], [4.232, 4.661, 21.18], [9.702, 4.818, 23.302], [7.274, 3.968, 18.825], [9.55, 4.794, 21.047], [0.201, 1.116, 19.534], [10.419, 8.535, 17.321], [8.336, 1.323, 24.777], [1.788, 10.068, 24.403], [5.442, 4.948, 19.58], [1.193, 9.572, 20.038], [4.719, 0.761, 16.857], [9.702, 1.32, 23.302], [5.894, 1.32, 24.831], [7.038, 6.57, 24.404], [7.946, 6.638, 20.753], [3.087, 8.32, 24.776], [5.294, 8.163, 19.378], [3.086, 1.322, 24.771], [0.03, 10.081, 15.021], [8.333, 4.821, 24.774], [4.452, 4.821, 23.302], [1.194, 6.543, 19.225], [8.337, 8.32, 24.778], [8.286, 10.071, 22.82], [3.138, 3.038, 20.671], [5.566, 3.07, 23.017], [3.037, 6.57, 22.819], [5.895, 8.323, 24.828], [9.267, 10.139, 18.991], [0.313, 10.069, 23.016], [1.215, 0.611, 17.745], [4.454, 1.32, 23.3], [7.04, 10.07, 24.407], [5.566, 6.572, 23.014], [2.689, 6.228, 16.658], [6.93, 1.718, 17.571], [8.272, 3.002, 17.429], [7.881, 9.77, 16.263], [1.869, 7.933, 12.949], [1.617, 3.869, 19.644], [9.656, 10.173, 16.722], [2.633, 1.027, 15.046], [9.397, 8.344, 21.095], [7.933, 6.602, 16.421], [0.262, 3.189, 14.681], [9.191, 6.559, 19.179], [5.141, 0.319, 14.285], [5.19, 8.602, 17.182], [0.12, 4.971, 19.265], [5.948, 9.67, 15.863], [5.37, 9.207, 11.673], [6.895, 4.848, 21.102], [6.044, 8.431, 14.632], [9.526, 1.554, 16.861]]}, "structure_after_r2SCAN": {"cell_angstrom": [10.5, 10.5, 30.0], "elements": "Si O Si O Si O Si Si O O O Si O Si O O O Si O O O O Si O Si O O O O Si O O O O O O Si Si Si Si Si O O O O O Si O O O O O O O O O Si O O O Si Si O O O Si O Si O O Si Si O O Hf Hf O O Hf O Hf O O O O Hf Hf O Hf O Hf O O Hf O O O O O Hf O Hf O O O O Hf O O O O Hf O O Hf O O Hf Hf O O Hf O Hf Hf O Hf O O O Hf O O O Hf O O O O O O Hf Hf O Cs O Nb O O O Nb O O Cs Cs O O O Nb Nb Cs O O O", "tags": "01010000111111011111110110011001001011101000011110000010000101001101001012122112212112211222111221112121111122121111221112221212122122122212122211111111111111111111", "positions_angstrom": [[3.743, 9.258, 7.266], [4.725, 3.792, 10.972], [0.996, 9.025, 6.424], [3.418, 1.554, 10.499], [5.669, 6.847, 7.432], [3.729, 0.395, 7.479], [1.188, 6.043, 6.105], [9.689, 3.949, 5.874], [9.014, 9.214, 12.624], [8.019, 3.818, 15.582], [8.505, 4.066, 12.498], [8.725, 1.272, 9.327], [1.437, 7.659, 10.262], [1.462, 4.077, 10.704], [6.398, 7.084, 8.857], [7.863, 6.699, 12.977], [4.216, 2.713, 13.361], [7.401, 5.266, 12.37], [0.122, 4.518, 9.918], [9.09, 0.082, 10.384], [5.999, 4.746, 13.004], [1.77, 5.374, 11.693], [3.985, 4.706, 6.226], [8.885, 1.406, 12.662], [2.027, 0.994, 11.265], [5.349, 4.508, 5.3], [6.988, 3.467, 7.134], [8.605, 2.568, 10.309], [2.985, 0.411, 12.571], [10.188, 5.199, 8.539], [9.614, 4.097, 7.501], [0.649, 0.249, 12.183], [8.946, 6.193, 8.824], [3.477, 3.138, 6.465], [2.608, 3.908, 9.567], [4.702, 2.614, 8.546], [5.342, 3.377, 12.401], [8.814, 7.706, 12.097], [3.883, 2.951, 9.884], [4.295, 1.884, 7.162], [8.144, 2.606, 11.874], [2.595, 9.152, 6.117], [4.532, 5.652, 7.477], [8.241, 4.316, 5.168], [0.747, 9.041, 8.035], [1.314, 2.583, 11.406], [1.277, 6.961, 11.73], [8.099, 7.875, 10.644], [10.179, 6.877, 12.003], [8.18, 1.117, 6.13], [0.695, 7.567, 5.758], [9.844, 1.242, 8.139], [0.072, 10.287, 5.936], [0.232, 5.026, 5.287], [1.753, 10.338, 10.089], [2.716, 5.594, 5.701], [6.854, 4.629, 5.983], [5.634, 1.477, 6.35], [7.288, 1.22, 8.541], [6.556, 2.348, 12.063], [9.772, 1.103, 6.488], [9.549, 0.104, 11.965], [5.046, 8.304, 6.929], [3.22, 8.6, 8.659], [7.208, 5.461, 10.756], [7.68, 6.61, 9.717], [6.85, 6.189, 6.492], [1.751, 8.934, 9.317], [0.929, 5.877, 7.716], [10.278, 2.436, 5.69], [3.877, 1.175, 13.827], [7.044, 1.832, 7.045], [6.68, 6.644, 18.924], [3.069, 3.084, 22.527], [1.725, 9.657, 13.968], [1.82, 6.576, 24.114], [5.923, 4.83, 24.538], [9.548, 2.81, 18.913], [7.945, 10.097, 20.36], [0.674, 4.826, 24.54], [1.821, 3.078, 24.114], [6.987, 1.531, 20.136], [8.318, 3.077, 22.528], [4.31, 1.283, 20.774], [3.826, 10.196, 18.668], [9.732, 8.326, 23.01], [7.07, 3.078, 24.114], [4.189, 8.546, 20.763], [2.943, 10.408, 16.85], [0.676, 8.326, 24.534], [4.483, 8.33, 23.009], [5.598, 10.08, 22.724], [4.304, 6.424, 18.644], [8.129, 3.191, 20.416], [10.225, 4.608, 17.23], [0.676, 1.328, 24.537], [8.317, 6.581, 22.527], [2.622, 8.947, 15.524], [9.452, 1.195, 20.893], [10.554, 8.135, 19.039], [3.117, 4.831, 24.486], [5.521, 1.189, 18.63], [0.346, 6.574, 22.724], [1.8, 1.456, 20.435], [6.498, 9.927, 18.856], [6.875, 8.358, 20.698], [2.967, 10.153, 20.513], [4.539, 3.082, 18.794], [0.348, 3.078, 22.723], [3.067, 10.077, 22.526], [4.264, 4.664, 20.88], [9.733, 4.826, 23.011], [7.283, 3.967, 18.522], [9.595, 4.781, 20.738], [0.239, 1.156, 19.281], [10.48, 8.533, 17.054], [8.368, 1.332, 24.485], [1.819, 10.076, 24.111], [5.473, 4.948, 19.296], [1.242, 9.574, 19.737], [4.716, 0.738, 16.594], [9.733, 1.329, 23.01], [5.925, 1.328, 24.539], [7.069, 6.579, 24.113], [7.988, 6.645, 20.474], [3.118, 8.328, 24.484], [5.333, 8.163, 19.128], [3.117, 1.33, 24.479], [0.037, 10.06, 14.804], [8.364, 4.829, 24.482], [4.483, 4.829, 23.01], [1.254, 6.537, 18.936], [8.368, 8.329, 24.486], [8.317, 10.08, 22.528], [3.173, 3.047, 20.387], [5.597, 3.079, 22.725], [3.068, 6.579, 22.527], [5.926, 8.331, 24.536], [9.312, 10.165, 18.687], [0.344, 10.077, 22.724], [1.207, 0.643, 17.465], [4.485, 1.328, 23.008], [7.071, 10.078, 24.115], [5.596, 6.58, 22.722], [2.807, 6.135, 16.375], [6.915, 1.704, 17.258], [8.256, 2.985, 17.13], [7.91, 9.732, 16.042], [1.929, 7.916, 12.846], [1.644, 3.839, 19.324], [9.659, 10.179, 16.53], [2.645, 0.989, 14.883], [9.421, 8.371, 20.784], [7.964, 6.615, 16.242], [0.388, 3.219, 14.603], [9.246, 6.557, 18.897], [5.184, 0.325, 14.058], [5.194, 8.605, 16.949], [0.161, 4.97, 18.962], [5.972, 9.686, 15.671], [5.21, 8.89, 11.714], [6.937, 4.849, 20.811], [6.036, 8.445, 14.424], [9.515, 1.564, 16.526]]}, "run_times": ["melt and quench of 2 cells with the learned potential PET-MAD, 64 runs (164 atoms): 2,175 to 7,073 s each on 4 vCPUs (AMD EPYC, Intel Xeon).", "r²SCAN relaxation, 127 runs (164 atoms): 113 to 1,420 s each on 16 vCPUs (AMD EPYC, Intel Xeon).", "HSE06 single point, 4 runs (164 atoms): 481 to 994 s each on 16 vCPUs (AMD EPYC, Intel Xeon)."]}